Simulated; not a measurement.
{"formula": "TcHBrCl6", "space_group": "P1", "property": "band gap", "method": {"name": "HSE06, without phonons or spin–orbit coupling", "program": "dft", "known_error": "In our one test on a magnet of a 4d or 5d metal HSE06's gap was about 2 eV wider than the measured one, and in 44 magnetic insulators of 3d metals it missed by 0.7 eV on average."}, "notes": ["Whether the gap is direct is judged in the zone of the magnetic cell, which is twice as large as the crystal's primitive cell and folds its bands.", "Excitations within a partly filled d shell can absorb light far below this gap.", "The remaining notes are on the crystal's structure and ground state.", "r²SCAN+rVV10 can choose the wrong magnetic order, or give one to a crystal that really has none."], "caution": "The crystal's structure or ground state is in some doubt; see the notes after the results.", "values": {"band_gap_eV": 2.67, "gap_type": "indirect", "least_direct_gap_eV": 2.73}, "structure": {"cell": {"a": 6.146, "b": 6.155, "c": 7.194, "alpha": 89.15, "beta": 86.91, "gamma": 59.92}, "sites": [["Tc", "1a", 0, 0, 0], ["H", "1a", 0.5011, 0.0166, 0.0292], ["Br", "1a", 0.8277, 0.3262, 0.504], ["Cl", "1a", 0.0105, 0.7125, 0.802], ["Cl", "1a", 0.2544, 0.7221, 0.2095], ["Cl", "1a", 0.3276, 0.015, 0.8346], ["Cl", "1a", 0.6339, 0.0211, 0.1794], ["Cl", "1a", 0.683, 0.338, 0.8213], ["Cl", "1a", 0.957, 0.3472, 0.1878]], "relaxed_in": "r²SCAN+rVV10", "starting_structure": "a calculated one from the Alexandria database"}, "ground_state": {"method": "r²SCAN+rVV10", "program": "dft", "energy_above_hull_meV_per_atom": 32, "band_gap_eV": 1.56, "magnetic_order": "antiferromagnetic"}, "notes_on_the_results": {"notes": ["The remaining notes are on the crystal's structure and ground state.", "The crystal's relaxation moved far from the starting structure."]}, "run_times": {"this_property": ["HSE06 single point with band energies (18 atoms, 18 k-points, bands at 7 k-points, spin-polarised): 95 s on 16 vCPUs (Intel Xeon)."]}}